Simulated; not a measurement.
{"formula": "Ti6CoRh", "space_group": "I4/mmm", "property": "magnetic ground state among collinear orders", "method": {"name": "r²SCAN", "program": "dft", "known_error": "On metals of V to Ni other than oxides and halides in our tests, it told rightly whether a magnet has a net moment or is an antiferromagnet in 82 of 96, made strong magnets' net moments 14% too large on average, and gave moments to 13 of 22 that have no magnetic order. Its competing phases and elements may have used any of our builds. Put on one zero, their energies agreed within 0.13 meV per atom in nine of ten, but about one magnetic run in fifty ended in another state."}, "notes": ["The moments are spins alone, and a site's is that within a sphere whose radius is about 0.4 of its atom's shortest bond.", "A label such as Ti1 counts that element's sites, in the structure's order.", "r²SCAN puts the magnetic metals Cr, Fe and Co too low in energy beside many of their compounds, so one that has been made can seem unstable, most of all where that element is among its competing phases.", "Plain r²SCAN's moments in the antiferromagnetic metals that we tested were about right where the measured ones are large, but 1 to 2 μB too high where those are about 2 μB or less. Plain r²SCAN also gives moments, small or large, to many metals that have no magnetic order."], "caution": "Some of these results are doubtful; see the notes after them.", "values": {"magnetic_order": "antiferromagnetic", "kind_of_order_is_decided_in_this_method": true, "net_moment_μB_per_formula_unit": 0.0, "site_moments_μB": {"Ti1": [0.14, -0.14], "Ti2": [0.08, -0.08], "Co": [1.42, -1.42], "Rh": [0.14, -0.14]}, "list_of_orders": [{"order": "the ground state's order (spins opposed in none of the Co–Co pairs at 4.28 Å and all at 7.42 Å)", "energy_meV_per_magnetic_atom": -8.7}, {"order": "parallel spins", "energy_meV_per_magnetic_atom": 0}, {"order": "spins opposed in all of the Co–Co pairs at 4.28 Å and half at 7.42 Å", "energy_meV_per_magnetic_atom": 15.6}, {"order": "spins opposed in half of the Co–Co pairs at 4.28 Å and half at 7.42 Å", "energy_meV_per_magnetic_atom": 91}]}, "structure": {"cell": {"a": 4.281, "c": 13.551}, "sites": [["Ti", "4e", 0, 0, 0.2486], ["Ti", "8g", 0, 0.5, 0.1134], ["Co", "2a", 0, 0, 0], ["Rh", "2b", 0, 0, 0.5]], "relaxed_in": "r²SCAN", "starting_structure": "a calculated one from the Alexandria database"}, "ground_state": {"method": "r²SCAN", "program": "dft", "energy_above_hull_meV_per_atom": 51}, "notes_on_the_results": {"notes": ["By their coarse meshes of k-points, the list's energies can be several meV off.", "Spins are parallel out to 6.05 Å, and opposed in all of the Co–Co pairs at 7.42 Å and in none at 8.56 Å. The spins form alternating (001) layers, 6.8 Å apart.", "This is the lowest state found from five collinear starts. The list's distances and energies, per Co, are from rougher runs with fewer k-points, on the structure relaxed from parallel spins. With the full k-points, and relaxed only where that promised a gain, this state lies 8.9 meV per Co below parallel spins. Relaxing this order promised next to no gain, so its structure is the one to which the parallel start relaxed. The list leaves out the state without moments, which lies at +244."]}}